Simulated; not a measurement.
{"material": "P4/mmm TiAl(110) on P4/mmm SrNb₄O₆(001)", "family": "joints between two conductors", "design": {"substrate": "SrNb4O6", "film": "TiAl", "fit": 1}, "method": "One abrupt interface between two stoichiometric slabs in vacuum, at 0 K, with the film strained to the substrate. Indices are on the axes of each space group's standard setting. Each crystal was relaxed beforehand in r²SCAN+rVV10 in VASP. The learned potential PET-MAD ranked its faces and endings, and with D3 chose the arrangement, and but for magnetic metals and some other magnets set the film's thinning and inner displacements and each slab's far face, which DFT holds as they are. r²SCAN+rVV10 in our DFT code (PAW, 480 eV, dipole correction) relaxed up to 6 Å on each side of the interface, and the same atoms of each slab alone, for up to three pairs of endings. The values are those of the pair with the highest work of separation less the cost of its two cuts, which is the potential's less what the bare slabs gain in DFT.", "check_against_measurements": {"summary": "The works were compared with published values for 30 pairs. The 6 pairs of solid elements, whose values rest on estimated surface energies, were 0.27 J/m² off (root mean square), but the 24 of a metal on a carbide, nitride or boride, mostly measured as liquid drops and then raised by 28% (the median by which the solid metals' calculated surface energies exceed their liquids' measured surface tensions), were 1.3 J/m² too high on average, and their differences hardly beat predicting none (1.15 against 1.26 J/m²). The work functions of 41 faces, nearly all of elements, were 0.31 eV off, and 0.11 eV too low on average. Works between other compounds, and the distance, are unchecked. About a fifth of the library was added after this comparison: most of its magnets, ordered alloys and semimetals, every crystal of over 24 atoms, and those with Pr, Nd or a noble gas.", "properties": {"work of separation": {"bar": "missed, with an error in a change of 1.18 J/m², against a bar of 0.45 and 1.44 for predicting no change", "least_change_taken_as_resolved": "1.45 J/m²"}, "contact potential": {"bar": "missed, with an error in a change of 0.41 eV, against a bar of 0.30 and 0.82 for predicting no change", "least_change_taken_as_resolved": "0.45 eV"}}}, "warnings": ["Nothing tests how far the two crystals would react in time, or whether this interface could be grown. Other faces, endings or oxygen contents can give very different values."], "substrate": {"formula": "SrNb4O6", "space_group": "P4/mmm", "lattice_lengths_A": [4.162, 4.162, 16.19], "face": "(001)", "cells_in_the_ending": 1, "outer_planes_before_relaxing": "NbO₂, Nb₂O at 2.2 Å", "on_the_relaxed_bare_face": "each element's outermost atom lies at a depth of 0.0 Å for O, 0.1 Å for Nb and 10.2 Å for Sr", "bare_work_function_eV": 3.03}, "film": {"formula": "TiAl", "space_group": "P4/mmm", "lattice_lengths_A": [2.806, 2.806, 4.061], "face": "(110)", "cells_in_the_ending": 1, "outer_planes_before_relaxing": "TiAl, TiAl at 2.0 Å", "on_the_relaxed_bare_face": "each element's outermost atom lies at a depth of 0.0 Å for Al and 0.0 Å for Ti", "note": "The lattice lengths are the unstrained crystal's, and the bare levels the strained film's.", "bare_work_function_eV": 3.99}, "fit": "1 cell of TiAl(110) on 1 of SrNb₄O₆(001), with [001] along [100], in 17.3 Å² and 34 atoms; the film is strained by +4.9% and +2.5% in the plane and −3.4% along its normal", "values": {"work_of_separation_J_per_m2": 2.38, "shortest_distance_across_A": 1.93, "contact_potential_eV": 0.96}, "standard_errors": {}, "definitions": {"work_of_separation_J_per_m2": "The energy to part the interface into two relaxed slabs, with the film still strained.", "shortest_distance_across_A": "The shortest distance between an atom of the substrate and one of the film.", "contact_potential_eV": "The film's work function less the substrate's, on the bare faces that join."}, "search": ["the learned potential PET-MAD, with D3's dispersion, relaxed 32 placings of 2 pairs of endings, and has a work of separation of 2.65 J/m² for this one", "SrNb₄O₆ ends, before relaxing and in one cell of its face, in NbO₂, Nb₂O at 2.2 Å", "TiAl ends, before relaxing and in one cell of its face, in TiAl, TiAl at 2.0 Å", "TiAl's (110) is (100) on the fcc-like axes that are often used for it"], "other_endings": ["in the same DFT with SrNb₄O₆ ending in SrO, NbO₂ at 2.0 Å, which ranks 0.62 J/m² behind: contact potential +2.33 eV and work of separation 1.76 J/m², with a bare work function of 1.66 eV for SrNb₄O₆ and Ti–O nearest across (its joined cell's furthest atom, of Sr, moved 0.45 Å)"], "bonding": "shortest distance across 1.93 Å (Al–O, the film's atom first); contacts within 1.17 times their covalent radii and 0.7 Å of both atoms' shortest: Al–O 5.8 per nm² at 1.93 Å, Ti–O 5.8 per nm² at 2.00 Å", "structure": {"cell_A": [[4.162, 0.0, 0.0], [0.0, 4.162, 0.0], [0.0, 0.0, 40.32]], "symbols": "Sr O Nb O O O Sr O O Nb Nb Nb O Nb O O O Nb Nb Nb O O Ti Al Ti Al Ti Al Ti Al Ti Al Ti Al", "substrate_atoms": 22, "positions_from_the_learned_potential_A": [[0.02, 0.01, 7.67], [2.05, 2.06, 7.32], [2.08, 2.08, 9.26], [4.16, 2.08, 9.26], [2.09, 4.16, 9.26], [2.07, 2.07, 11.21], [0.01, 0.0, 11.44], [0.0, 2.08, 13.15], [2.08, 0.0, 13.15], [2.08, 2.08, 13.33], [0.0, 2.08, 15.28], [2.08, 0.0, 15.28], [0.0, 0.0, 15.37], [2.08, 2.08, 17.47], [0.0, 2.08, 17.41], [2.08, 0.0, 17.41], [0.0, 0.0, 19.51], [0.0, 2.08, 19.54], [2.09, 4.16, 19.54], [2.09, 2.09, 21.65], [0.01, 2.08, 21.63], [2.08, 0.0, 21.63], [2.09, 2.07, 32.97], [0.01, 4.16, 33.0], [2.09, 4.16, 31.08], [0.01, 2.08, 31.13], [2.09, 2.07, 29.19], [0.01, 4.16, 29.19], [2.09, 4.16, 27.3], [0.01, 2.08, 27.31], [2.09, 2.07, 25.43], [0.01, 4.16, 25.43], [2.09, 4.16, 23.66], [0.01, 2.08, 23.59]], "relaxed_positions_A": [[0.02, 0.01, 7.67], [2.05, 2.06, 7.32], [2.08, 2.08, 9.26], [4.16, 2.08, 9.26], [2.09, 4.16, 9.26], [2.07, 2.07, 11.21], [0.01, 0.0, 11.44], [0.0, 2.08, 13.15], [2.08, 0.0, 13.15], [2.08, 2.08, 13.33], [0.0, 2.08, 15.28], [2.08, 0.0, 15.28], [0.0, 0.0, 15.37], [2.08, 2.08, 17.44], [0.0, 2.08, 17.41], [2.08, -0.0, 17.4], [0.0, -0.0, 19.48], [0.0, 2.08, 19.54], [2.08, 4.16, 19.53], [2.08, 2.08, 21.59], [0.0, 2.08, 21.62], [2.08, -0.0, 21.61], [2.08, 2.08, 32.94], [0.0, 4.16, 32.96], [2.09, 4.16, 31.04], [0.0, 2.08, 31.09], [2.09, 2.08, 29.16], [0.0, 4.16, 29.16], [2.09, 4.16, 27.25], [0.01, 2.08, 27.26], [2.09, 2.08, 25.36], [0.01, 4.16, 25.37], [2.09, 4.16, 23.61], [0.0, 2.08, 23.55]], "largest_force_eV_per_A": 0.024}, "run_times": ["structure search with the learned potential PET-MAD and D3 (34 atoms): 97 s on 16 vCPUs (AMD EPYC).", "r²SCAN+rVV10 relaxation of a slab in our DFT code, 3 runs (22 to 34 atoms): 102 to 203 s each on 16 vCPUs (AMD EPYC, Intel Xeon).", "r²SCAN+rVV10 single point of a slab in our DFT code, 3 runs (22 to 34 atoms): 64 to 429 s each on 16 vCPUs (Intel Xeon).", "r²SCAN+rVV10 relaxation of a slab in our DFT code, 2 runs (12 to 34 atoms): 26 to 93 s each on 16 vCPUs (AMD EPYC, Intel Xeon).", "r²SCAN+rVV10 single point of a slab in our DFT code, 2 runs (12 to 34 atoms): 18 to 84 s each on 16 vCPUs (Intel Xeon)."]}